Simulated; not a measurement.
{"property": "migration barrier of a dopant or an impurity", "host": "BN", "host_structure": "zinc-blende", "guest": "Co", "defect": "interstitial Co", "charge": 1, "unpaired_electrons": 2, "choice_of_charge": "A rough first look in r²SCAN tried the charges +3, +2, +1 and 0. This one was taken as the lowest of those over part of the gap. It needn't be the stable one at a given Fermi level.", "definition": "The highest point of the lowest path that was found on which the guest can travel without end in at least one direction, counted from the defect's lowest form (a form is a relaxed local minimum), at a fixed charge and spin. As for diffusion in equilibrium, the path needn't pass through that form, though a guest that starts there has to get out of it first. The guest may take a host atom's site while that atom stays beside it (within 3.3 Å for the lowest form, unless the path has a lower one, and about 4.7 Å on the way, or 0.3 Å more in the larger cell). It leaves out the energy to form the defect, and any trapping at others.", "method": "Plane-wave PAW DFT in our DFT code, on the host's r²SCAN lattice, with the supercell fixed and all atoms free. Forms were relaxed from many starts and joined by climbing-image elastic bands, in r²SCAN at 420 eV, in 128 sites with one mean-value k-point. The search then went on from its low forms and hops in 432 sites with the Γ point. In all it took 121 relaxations and 94 bands in r²SCAN. r²SCAN's barrier is from single points on the deciding structures, at 520 eV with one mean-value k-point. HSE06's adds to each of those the change from r²SCAN to HSE06 in the 128-site cell, where both relaxed the forms and the bands. HSE06 had no search of its own. The number of unpaired electrons was held, and a path on which it changes could be lower. A charged cell has a uniform background, and no correction, which would nearly cancel in a barrier. There is no zero-point, thermal, spin–orbit or added dispersion term.", "known_errors": "Against measured barriers of interstitials, r²SCAN missed 13 in covalent semiconductors, mostly silicon, by 0.11 eV on average (at worst 0.75 too low); 5 of H, Li and He in TiO₂, SnO₂ and In₂O₃ by 0.42 eV on average (at worst 1.15 too low); and 10 loosely measured ones, most in nitrides, by 0.43 eV on average (at worst 1.15 too low). HSE06 did about as well. None was of a halogen or in HfO₂, ZrO₂ or Al₂O₃, and a measured barrier can include trapping or be along a harder direction. The search can miss a lower form or path. A second one, with other random starts and twice the effort, moved 3 of 97 barriers by over 0.1 eV. VASP, on the same structures, came within 0.02 eV of 18 r²SCAN barriers of closed-shell defects in hosts with a gap, on average, and 0.11 at worst.", "migration_barrier_eV": {"r2SCAN": 1.45, "HSE06": 1.55}, "r2SCAN_barrier_is_for_travel": "in all three dimensions", "directions": {"about": "These are r²SCAN's as relaxed, and those by extent count from form A. Directions and planes are in the conventional cell, and stand for their equivalents, which together may span more dimensions than one path does. All but the lowest had a lighter search, and so are upper bounds.", "r2SCAN_barriers_by_extent_of_travel_eV": {"in all three dimensions": 1.45}}, "path": {"about": "Structures and energies here are r²SCAN's as relaxed, before the final single points, and energies count from form A. A letter stands for all of a form's copies by symmetry, and a hop may be taken either way. Up to five of the lowest forms are listed, with those on the path. Other atoms than those named may lie well off their sites.", "forms": {"A": {"r2SCAN_energy_eV": 0.0, "is": "Co between the sites. Nearest to the guest are 4 B at 1.79 to 1.84 Å and 6 N at 1.90 to 1.99 Å."}, "B": {"r2SCAN_energy_eV": 1.09, "is": "Co between the sites. Nearest to the guest are 1 N at 1.63 Å, 2 B at 1.78 Å, 2 N at 1.84 Å, 1 B at 2.01 Å and 1 N at 2.06 Å."}, "C": {"r2SCAN_energy_eV": 1.25, "is": "Co between the sites. Nearest to the guest are 4 N at 1.76 to 1.91 Å and 6 B at 1.91 to 2.11 Å."}, "D": {"r2SCAN_energy_eV": 1.58, "is": "Co on a site of B, with a displaced B atom 1.9 Å from it. Nearest to the guest are 4 N at 1.82 to 1.88 Å and 1 B at 1.92 Å."}, "E": {"r2SCAN_energy_eV": 1.93, "is": "Co on a site of B, with a displaced B atom 1.7 Å from it. Nearest to the guest are 1 B at 1.69 Å and 4 N at 1.75 to 1.95 Å."}}, "hops": [{"hop": 1, "between": ["A", "B"], "largest_moves": "Co by 1.2 Å", "r2SCAN_energies_along_it_eV": [0.0, 0.03, 0.45, 1.45, 1.31, 1.09], "is_the_highest": true, "its_moments_or_occupations_change_on_the_way": true}, {"hop": 2, "between": ["B", "C"], "largest_moves": "Co by 0.8 Å", "r2SCAN_energies_along_it_eV": [1.09, 1.31, 1.29, 1.32, 1.25]}], "a_sequence_of_hops_that_repeats": [1, 2, 2, 1], "at_the_highest_saddle": "Nearest to the guest are 1 B at 1.64 Å, 2 N at 1.71 Å, 2 B at 1.94 Å and 1 N at 2.00 Å."}, "r2SCAN_as_relaxed_by_sites_in_the_supercell_eV": {"128": 1.57, "432": 1.45, "128, for the larger cell's form and saddle": 1.57}, "structures": {"about": "The cells are the host's r²SCAN ones. The atoms are those within 4.5 Å of the guest, in Å from it, as r²SCAN relaxed them. The saddle needn't lie beside the lowest form.", "space_group": "F-43m (216)", "conventional_cell_ang": [[3.61, 0.0, 0.0], [0.0, 3.61, 0.0], [0.0, 0.0, 3.61]], "supercell_ang": [[0.0, 10.829, 10.829], [10.829, 0.0, 10.829], [10.829, 10.829, 0.0]], "lowest_form": ["Co 0.00 0.00 0.00", "B -1.08 1.19 0.79", "B -0.80 -1.08 -1.19", "B 1.19 -0.80 1.07", "B 1.06 1.06 -1.06", "N 0.18 0.01 1.89", "N -1.90 0.18 -0.02", "N 0.02 -1.90 -0.18", "N 0.04 1.98 -0.09", "N 1.98 0.08 -0.04", "N 0.09 0.04 -1.98", "B -0.81 -0.85 2.67", "B -2.67 -0.81 0.85", "B -0.85 -2.67 0.81", "N -1.72 -1.72 1.72", "B 1.01 1.00 2.69", "B -2.69 1.00 -1.00", "B 1.00 -2.69 -1.01", "B 0.98 2.82 0.85", "B -0.85 0.98 -2.82", "B 2.82 -0.85 -0.98", "B 2.83 1.01 0.85", "B -0.85 2.83 -1.01", "B 1.01 -0.86 -2.83", "N 1.88 1.89 1.74", "N -1.74 1.88 -1.89", "N -1.78 1.94 1.79", "N 1.89 -1.74 -1.88", "N -1.79 -1.78 -1.95", "N 1.95 -1.79 1.78", "N 1.91 1.90 -1.91", "B -2.66 0.98 2.66", "B -2.66 -2.66 -0.98", "B 0.98 -2.66 2.66", "N -1.73 0.08 3.54", "N -3.54 -1.73 -0.08", "N 0.08 -3.54 1.73", "B -0.83 2.81 2.66", "B -2.66 -0.83 -2.81", "B 2.81 -2.67 0.83", "N -3.56 0.08 1.75", "N 0.08 -1.76 3.56", "N -1.75 -3.56 -0.08", "B -2.69 2.83 0.82", "B 2.83 -0.83 2.69", "B -0.82 -2.69 -2.83", "N 0.08 1.89 3.55", "N -3.55 0.08 -1.89", "N 1.89 -3.55 -0.08", "N -3.57 1.91 -0.08", "N 1.91 0.08 3.57", "N 0.08 -3.57 -1.91", "B 2.80 2.80 -0.97", "B 0.97 2.80 -2.81", "B 2.81 0.97 -2.80", "N 0.07 3.70 1.74", "N -1.74 0.07 -3.70", "N 3.70 -1.74 -0.07", "N -1.75 3.71 -0.08", "N 3.71 0.08 1.75", "N 0.08 -1.75 -3.71", "N 1.88 3.69 -0.07", "N 0.07 1.88 -3.69", "N 3.69 0.07 -1.88", "N 0.07 3.70 -1.90", "N 3.70 1.89 -0.07", "N 1.89 0.07 -3.70"], "highest_saddle": ["Co 0.00 0.00 0.00", "B 0.40 1.53 -0.40", "N -0.79 -0.08 -1.51", "N 1.51 -0.08 0.79", "B -1.65 -0.92 -0.43", "B 0.43 -0.92 1.65", "N -0.57 -1.82 0.57", "N -0.58 2.00 0.58", "B -1.48 0.94 1.48", "B 0.29 -0.88 -2.22", "B 2.22 -0.88 -0.29", "N 1.22 -1.75 -1.22", "N -0.54 0.04 2.40", "N -2.40 0.04 0.54", "B 0.34 -2.69 -0.34", "N 1.32 2.02 -1.32", "B -1.54 0.96 -2.23", "B 2.23 0.96 1.54", "B 2.15 0.96 -2.15", "B -1.51 2.83 -0.37", "B 0.37 2.83 1.51", "N -2.38 1.87 -1.26", "N 1.26 1.87 2.38", "N 1.22 0.06 -3.04", "N 3.04 0.06 -1.22", "N -2.45 -1.82 -1.28", "N 1.28 -1.82 2.45", "B -1.48 -2.68 1.48", "B -3.29 0.97 -0.36", "B 0.36 0.97 3.29", "B 0.33 2.85 -2.21", "B 2.21 2.85 -0.33", "N -0.58 -1.80 -3.10", "N 3.10 -1.80 0.58", "N -0.57 1.88 -3.07", "N 3.07 1.88 0.57", "B -3.29 -0.86 1.47", "B -1.47 -0.86 3.29", "B -1.48 -2.69 -2.17", "B 2.17 -2.69 1.48", "N -2.37 -1.75 2.37", "N -2.36 1.85 2.36", "N -0.57 -3.57 -1.25", "N 1.25 -3.57 0.57", "N -2.43 0.05 -3.11", "N 3.11 0.05 2.43", "N -0.57 3.70 -1.26", "N 1.26 3.70 0.57", "B 2.14 -2.65 -2.14", "B -3.32 -0.86 -2.19", "B 2.19 -0.86 3.32", "B 0.33 0.96 -3.96", "B 3.96 0.96 -0.33", "B -3.31 -2.69 -0.34", "B 0.34 -2.69 3.31", "N -2.38 -3.57 0.56", "N -0.56 -3.57 2.38", "B -1.49 -0.86 -3.98", "B 3.98 -0.86 1.49", "N -4.18 0.05 -1.25", "N 1.26 0.05 4.18", "N -2.38 3.69 0.56", "N -0.56 3.69 2.38"]}, "warnings_in_any_run_including_those_set_aside": {"cutoff_below_recommended": "The cutoff of 420 eV is below the recommended 500 eV.", "changed_orbitals": "An atom's p, d or f electrons moved to other orbitals or atoms between two SCF runs.", "lost_moment": "An atom or the cell lost its initial magnetic moment.", "changed_spin": "The magnetic moment of an atom or the cell changed by 0.7 Bohr magnetons between two SCF runs.", "neb_electronic_states": "The barrier may be based on energies from two different electronic states.", "neb_end_point": "The first end point is at least 1.085 eV higher than another geometry on the same side of the energy maximum, so the barrier from this end point is underestimated."}, "run_times": ["a first look at one charge, with several r²SCAN relaxations side by side, in our DFT code (129 atoms): 213 s on 16 vCPUs (AMD EPYC).", "a stretch of the search, which is many r²SCAN relaxations and elastic bands, in our DFT code, 11 runs (129 to 433 atoms): 3,748 to 13,641 s each on 16 vCPUs (AMD EPYC).", "r²SCAN single point, in our DFT code, 4 runs (129 atoms): 12 to 21 s each on 16 vCPUs (AMD EPYC).", "r²SCAN single point, at the higher cutoff and on the finer mesh, in our DFT code, 3 runs (433 atoms): 133 to 193 s each on 16 vCPUs (AMD EPYC).", "relaxations in r²SCAN and then in HSE06, in our DFT code (129 atoms): 178 s on 16 vCPUs (AMD EPYC).", "elastic bands in r²SCAN and then in HSE06, with their ends' relaxations, in our DFT code, 2 runs (129 atoms): 1,075 to 2,014 s each on 16 vCPUs (AMD EPYC).", "HSE06 single point, in our DFT code (129 atoms): 69 s on 16 vCPUs (AMD EPYC)."]}